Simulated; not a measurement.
{"formula": "Mg4Ag2Zn2Ga", "space_group": "P-1", "property": "Bader charges", "method": {"name": "r²SCAN, with Bader's analysis of the density", "program": "our DFT code", "known_error": "In our tests on over 100 crystals, our DFT code's and VASP's mean charges of an element differed by 0.01 e in the median, and by about 0.3 e at most, in perchlorates, where our DFT code's match a calculation with all the electrons."}, "notes": ["A Bader charge is not an oxidation state: in a salt it's usually smaller, and in an alloy it also counts how the atoms share the space.", "Our own script averages the atoms' charges, and gives any maximum of the density on a bond between two like atoms of a non-metal or metalloid to those atoms.", "Electrons between the atoms, as in an electride, count as an atom's unless the density has a maximum there."], "values": {"mean_charges_e": {"Mg": 1.49, "Ag": -1.2, "Zn": -1.25, "Ga": -1.08}, "mean_basin_volumes_Å3": {"Mg": 6.9, "Ag": 27.7, "Zn": 27.2, "Ga": 25.3}}, "structure": {"cell": {"a": 5.197, "b": 5.217, "c": 6.637, "alpha": 71.27, "beta": 72.84, "gamma": 82.84}, "sites": [["Mg", "2i", 0.3319, 0.772, 0.6913], ["Mg", "2i", 0.4035, 0.7994, 0.2184], ["Ag", "2i", 0.2081, 0.3809, 0.13], ["Zn", "2i", 0.1663, 0.332, 0.578], ["Ga", "1a", 0, 0, 0]], "relaxed_in": "r²SCAN", "starting_structure": "a calculated one from the Alexandria database"}, "ground_state": {"method": "r²SCAN", "program": "our DFT code", "energy_above_hull_meV_per_atom": 112, "magnetic_order": "none"}, "run_times": {"this_property": ["Our DFT code, r²SCAN single point with Bader charges (9 atoms, 640 k-points): 22 s on 16 vCPUs (AMD EPYC)."]}}